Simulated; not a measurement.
{"material": "amorphous SiO₂/largely crystalline HfO₂ with an oxide layer of 75% In and 25% Mg", "family": "dipole layers between amorphous silica and largely crystalline hafnia", "design": {"dopant": "Mg", "codopant": "In", "share": 75}, "added_cations_1e14_per_cm2": {"In": 5.44, "Mg": 1.81}, "method": "Learned potentials made this structure. NEP89 quenched the two films, and PET-MAD relaxed them, and then, with every mass set to 25 u, melted the middle of the stack at 5000 K, held it at 3200 K for 4.5 ps, cooled it to 1400 K in 9 ps and then to 100 K, and relaxed it. r²SCAN at 500 eV (PAW, Γ point, dipole correction) then relaxed it for up to 12 steps, towards 0.12 eV/Å. Atoms tagged 0 stayed where the potentials put them, and those tagged 2 moved as one body. The undoped stacks' and crystalline oxides' values were calculated beforehand in the DFT code, with the same PAW files. A threshold shift is the vacuum step of a blank, which is the same stack with a layer of HfO₂, less this stack's.", "check_against_measurements": "This method missed its check: for six elements, differences between mean shifts were 0.32 V off, where 0.25 was allowed and predicting no change gives 0.44. That supports a large change's direction, and not its size. The other quantities are unchecked. No measured shift was compared for In.", "limits": "There is no silicon channel, gate metal or fixed charge, and the layer was put at the interface by hand. The potentials have no explicit long-range electrostatics. PET-MAD's energies favour large dipoles more than r²SCAN's do, so it probably exaggerates differences between layers. The slab's free faces can set its gap. The melt's height is fixed by an assumed volume for each oxide, which the added thickness mostly repeats.", "note": "This is one small glass. Its step scatters from glass to glass by 0.6 to 1.2 V, depending on the layer, so only the mean of many is a prediction. A state's shares are as the DFT code divides it among the atoms, and another division would give other shares.", "zero_of_the_shifts": "The blank only adds HfO₂ to HfO₂, which should shift nothing, yet its vacuum step lies 0.26 ± 0.05 V from that of the stack with no layer, for an unknown cause. So the zero of these shifts is unsure by about that much, and those from the blank were mostly more negative than the measured ones.", "threshold_shift_of_all_cells_V": {"mean": -0.276, "standard_error": 0.065, "cells": 128, "mean_from_the_stack_with_no_layer": -0.012}, "r2SCAN": {"vacuum_step_hafnia_less_silica_eV": -2.064, "slab_gap_eV": 2.254, "highest_filled_state_shares": {"O": 0.95, "Si": 0.03, "Hf": 0.0, "In": 0.0, "Mg": 0.01}, "lowest_empty_state_shares": {"O": 0.49, "Si": 0.0, "Hf": 0.11, "In": 0.39, "Mg": 0.0}, "threshold_shift_V": 1.33, "largest_force_left_eV_per_angstrom": 0.099, "dopants": {"In": {"effective_coordination_number": 4.51, "oxygen_bond_angstrom": 2.134, "share_of_its_oxygens_on_Si": 0.29, "share_of_its_oxygens_on_Hf": 0.71}, "Mg": {"effective_coordination_number": 3.74, "oxygen_bond_angstrom": 1.979, "share_of_its_oxygens_on_Si": 0.88, "share_of_its_oxygens_on_Hf": 0.12}}, "Si_O_Si_bridges": 41, "oxygens_on_one_Si": 14, "O_O_bonds": 0}, "structure_from_the_learned_potentials": {"cell_angstrom": [10.5, 10.5, 29.0], "elements": "O O Si O O O O O O O Si O O O Si Si O O Si Si O O Si Si O O Si O Si Si O Si Si Si Si Si O Si Si O Si O Si O O O O O Si O O O O O O Si O O O O O O O Si O O Si O O O O O O Hf Hf Hf O O O Hf O O O O O Hf O O O Hf Hf Hf O O O Hf O O O O O Hf O O O O O O O Hf O O O O Hf O Hf O O Hf Hf O O O Hf O O O O O Hf O Hf Hf Hf Hf O Hf O O O Hf O Hf In Mg O In O In O Mg In In O O O O O O O In O", "tags": "1010001011010010111101101000001110001111111110101111000010000010000101112211222121112211111212222121121221212212111112122111222222211112111222211111111111111111111", "positions_angstrom": [[8.584, 8.62, 10.17], [10.096, 2.97, 6.177], [3.744, 9.251, 10.844], [10.276, 7.886, 8.3], [8.275, 9.634, 7.657], [0.673, 5.413, 7.418], [8.434, 5.179, 10.361], [6.567, 9.819, 5.512], [1.234, 6.426, 9.916], [10.039, 9.037, 12.874], [7.968, 6.648, 6.526], [0.686, 5.606, 15.083], [10.433, 0.871, 7.721], [6.603, 4.826, 8.518], [9.632, 5.378, 14.655], [10.237, 1.318, 6.167], [4.09, 2.101, 13.912], [9.682, 4.273, 13.464], [8.226, 1.701, 11.945], [2.198, 6.738, 11.2], [8.426, 7.992, 5.67], [3.671, 0.253, 10.258], [2.838, 2.007, 12.836], [3.906, 7.888, 8.076], [3.633, 6.004, 10.955], [9.047, 0.356, 5.542], [1.273, 0.52, 8.552], [5.052, 3.951, 6.696], [8.095, 9.594, 6.044], [8.754, 8.41, 8.608], [5.856, 4.568, 11.105], [5.109, 5.954, 11.619], [3.364, 1.818, 9.903], [2.573, 0.771, 6.012], [4.541, 2.48, 7.147], [5.128, 10.182, 6.177], [2.528, 7.43, 14.698], [0.083, 3.236, 12.629], [8.856, 8.392, 13.861], [7.324, 8.513, 13.327], [6.861, 5.329, 10.042], [4.951, 9.187, 11.964], [2.016, 5.995, 14.168], [3.4, 2.512, 11.372], [1.571, 6.163, 12.588], [2.347, 10.496, 7.448], [2.207, 0.521, 12.843], [4.578, 6.407, 7.927], [9.278, 3.801, 10.137], [0.088, 3.75, 11.084], [6.27, 6.818, 10.594], [8.299, 2.59, 10.588], [7.896, 7.128, 8.095], [5.435, 1.147, 6.859], [3.135, 2.264, 6.351], [9.962, 4.317, 7.139], [8.071, 0.169, 11.538], [4.354, 2.448, 8.754], [2.32, 7.533, 7.837], [6.473, 6.124, 6.169], [8.878, 5.3, 6.416], [1.109, 0.936, 5.332], [4.26, 8.429, 9.539], [0.96, 6.769, 8.312], [9.624, 3.639, 8.586], [4.681, 8.892, 7.062], [5.628, 5.337, 7.319], [1.905, 1.889, 9.208], [3.78, 10.468, 5.253], [2.481, 8.36, 11.389], [1.563, 2.993, 13.199], [0.806, 10.089, 9.752], [5.798, 5.71, 21.736], [7.052, 2.208, 23.318], [5.576, 2.175, 19.531], [8.92, 2.127, 19.367], [8.521, 5.712, 21.923], [5.798, 2.209, 21.736], [5.76, 0.459, 23.693], [7.047, 9.429, 19.623], [5.759, 7.465, 23.692], [5.378, 9.074, 18.679], [3.99, 7.403, 20.115], [4.412, 0.585, 20.177], [0.506, 3.961, 23.684], [9.637, 7.46, 22.211], [1.98, 8.301, 18.479], [3.417, 10.187, 17.492], [4.266, 3.792, 20.04], [2.959, 8.31, 16.402], [0.371, 9.332, 19.425], [7.055, 9.207, 23.318], [0.06, 1.199, 15.642], [3.273, 2.211, 21.932], [5.801, 9.205, 21.734], [9.635, 3.96, 22.21], [0.506, 0.46, 23.685], [7.634, 9.833, 17.733], [8.522, 9.209, 21.924], [1.778, 9.772, 15.73], [6.842, 0.803, 15.418], [4.385, 7.463, 22.222], [1.877, 0.292, 19.512], [8.202, 7.458, 23.741], [2.947, 3.96, 23.744], [5.43, 1.772, 17.672], [5.759, 3.963, 23.693], [7.198, 3.502, 19.375], [8.2, 3.96, 23.736], [1.797, 9.209, 23.318], [3.365, 6.05, 17.235], [0.505, 7.46, 23.685], [10.094, 7.529, 20.006], [0.315, 2.131, 18.459], [7.162, 5.678, 19.846], [9.063, 9.338, 15.156], [1.536, 0.888, 17.142], [0.548, 5.704, 21.728], [8.569, 5.48, 18.408], [1.799, 5.708, 23.316], [7.054, 5.71, 23.317], [7.417, 7.555, 20.094], [8.363, 2.299, 17.378], [10.304, 10.081, 17.686], [9.636, 0.461, 22.212], [3.27, 9.213, 21.932], [2.946, 0.461, 23.747], [3.271, 5.712, 21.93], [0.545, 2.208, 21.73], [8.202, 0.459, 23.739], [4.386, 0.461, 22.223], [7.187, 0.948, 19.868], [5.961, 2.305, 14.499], [3.519, 9.402, 19.4], [8.818, 0.346, 16.417], [4.387, 3.963, 22.221], [5.767, 5.481, 18.481], [7.448, 4.11, 17.203], [5.844, 3.809, 15.857], [0.547, 9.206, 21.73], [8.518, 2.209, 21.924], [1.799, 2.21, 23.316], [2.945, 7.46, 23.745], [3.77, 5.668, 19.133], [3.598, 4.14, 16.179], [9.957, 9.786, 11.038], [4.786, 8.775, 15.656], [5.552, 10.326, 16.883], [3.129, 4.866, 14.385], [1.767, 2.595, 19.849], [9.707, 3.84, 20.183], [5.333, 8.199, 13.844], [0.696, 10.374, 14.074], [6.901, 8.879, 11.325], [5.211, 6.464, 13.086], [1.892, 4.698, 19.331], [9.756, 1.787, 12.635], [2.656, 2.526, 17.001], [7.134, 2.32, 12.956], [9.095, 6.816, 14.14], [8.638, 4.78, 15.785], [0.039, 5.613, 19.406], [9.598, 0.307, 20.147]]}, "structure_after_r2SCAN": {"cell_angstrom": [10.5, 10.5, 29.0], "elements": "O O Si O O O O O O O Si O O O Si Si O O Si Si O O Si Si O O Si O Si Si O Si Si Si Si Si O Si Si O Si O Si O O O O O Si O O O O O O Si O O O O O O O Si O O Si O O O O O O Hf Hf Hf O O O Hf O O O O O Hf O O O Hf Hf Hf O O O Hf O O O O O Hf O O O O O O O Hf O O O O Hf O Hf O O Hf Hf O O O Hf O O O O O Hf O Hf Hf Hf Hf O Hf O O O Hf O Hf In Mg O In O In O Mg In In O O O O O O O In O", "tags": "1010001011010010111101101000001110001111111110101111000010000010000101112211222121112211111212222121121221212212111112122111222222211112111222211111111111111111111", "positions_angstrom": [[8.565, 8.659, 10.16], [10.096, 2.97, 6.177], [3.712, 9.289, 10.821], [10.276, 7.886, 8.3], [8.275, 9.634, 7.657], [0.673, 5.413, 7.418], [8.443, 5.259, 10.336], [6.567, 9.819, 5.512], [1.231, 6.42, 9.904], [10.011, 9.166, 12.794], [7.968, 6.648, 6.526], [0.669, 5.713, 15.038], [10.433, 0.871, 7.721], [6.603, 4.826, 8.518], [9.635, 5.5, 14.544], [10.237, 1.318, 6.167], [4.067, 2.212, 13.872], [9.685, 4.35, 13.402], [8.188, 1.789, 11.887], [2.181, 6.778, 11.174], [8.426, 7.992, 5.67], [3.662, 0.29, 10.244], [2.835, 2.088, 12.776], [3.906, 7.888, 8.076], [3.628, 6.06, 10.972], [9.047, 0.356, 5.542], [1.273, 0.52, 8.552], [5.052, 3.951, 6.696], [8.095, 9.594, 6.044], [8.754, 8.41, 8.608], [5.864, 4.621, 11.102], [5.117, 6.009, 11.605], [3.347, 1.847, 9.881], [2.573, 0.771, 6.012], [4.541, 2.48, 7.147], [5.128, 10.182, 6.177], [2.494, 7.545, 14.608], [0.072, 3.294, 12.581], [8.843, 8.504, 13.771], [7.313, 8.603, 13.242], [6.861, 5.375, 10.027], [4.919, 9.226, 11.938], [1.984, 6.098, 14.107], [3.398, 2.59, 11.325], [1.51, 6.223, 12.544], [2.347, 10.496, 7.448], [2.248, 0.59, 12.761], [4.578, 6.407, 7.927], [9.272, 3.874, 10.115], [0.091, 3.802, 11.043], [6.257, 6.863, 10.56], [8.266, 2.686, 10.55], [7.896, 7.128, 8.095], [5.435, 1.147, 6.859], [3.135, 2.264, 6.351], [9.962, 4.317, 7.139], [7.995, 0.266, 11.469], [4.354, 2.448, 8.754], [2.32, 7.533, 7.837], [6.473, 6.124, 6.169], [8.878, 5.3, 6.416], [1.109, 0.936, 5.332], [4.252, 8.459, 9.53], [0.96, 6.769, 8.312], [9.624, 3.639, 8.586], [4.681, 8.892, 7.062], [5.628, 5.337, 7.319], [1.885, 1.902, 9.199], [3.78, 10.468, 5.253], [2.451, 8.397, 11.353], [1.544, 3.038, 13.158], [0.81, 10.091, 9.749], [5.836, 5.945, 21.569], [7.091, 2.443, 23.151], [5.595, 2.396, 19.365], [8.935, 2.35, 19.199], [8.559, 5.947, 21.756], [5.837, 2.443, 21.569], [5.799, 0.694, 23.526], [7.072, 9.663, 19.472], [5.797, 7.7, 23.525], [5.393, 9.313, 18.548], [4.007, 7.636, 19.956], [4.425, 0.822, 20.013], [0.544, 4.195, 23.517], [9.675, 7.695, 22.044], [1.994, 8.506, 18.324], [3.422, 10.394, 17.334], [4.29, 4.009, 19.878], [2.952, 8.472, 16.273], [0.384, 9.549, 19.262], [7.093, 9.442, 23.151], [0.055, 1.355, 15.48], [3.311, 2.446, 21.765], [5.839, 9.44, 21.567], [9.673, 4.195, 22.043], [0.545, 0.694, 23.518], [7.646, 10.035, 17.595], [8.561, 9.444, 21.757], [1.766, 9.929, 15.601], [6.838, 0.96, 15.286], [4.423, 7.698, 22.055], [1.889, 0.506, 19.348], [8.24, 7.693, 23.574], [2.985, 4.195, 23.577], [5.435, 1.984, 17.511], [5.797, 4.197, 23.526], [7.217, 3.721, 19.211], [8.238, 4.195, 23.569], [1.836, 9.444, 23.151], [3.381, 6.256, 17.105], [0.543, 7.695, 23.518], [10.119, 7.746, 19.852], [0.313, 2.328, 18.279], [7.209, 5.917, 19.691], [9.022, 9.438, 15.079], [1.527, 1.079, 16.976], [0.587, 5.939, 21.561], [8.588, 5.706, 18.248], [1.837, 5.943, 23.149], [7.092, 5.945, 23.15], [7.446, 7.791, 19.953], [8.363, 2.491, 17.224], [10.301, 10.285, 17.535], [9.674, 0.696, 22.045], [3.309, 9.448, 21.765], [2.984, 0.696, 23.58], [3.309, 5.947, 21.763], [0.584, 2.443, 21.563], [8.24, 0.694, 23.572], [4.425, 0.696, 22.056], [7.211, 1.176, 19.718], [5.937, 2.469, 14.407], [3.532, 9.629, 19.245], [8.811, 0.514, 16.259], [4.425, 4.197, 22.054], [5.784, 5.702, 18.359], [7.437, 4.307, 17.067], [5.848, 4.007, 15.724], [0.586, 9.44, 21.563], [8.557, 2.444, 21.757], [1.838, 2.444, 23.149], [2.983, 7.695, 23.578], [3.795, 5.898, 18.992], [3.628, 4.314, 16.098], [9.891, 9.895, 10.968], [4.781, 8.919, 15.556], [5.545, 10.514, 16.734], [3.098, 4.967, 14.297], [1.792, 2.815, 19.632], [9.738, 4.07, 20.01], [5.351, 8.273, 13.779], [0.69, 10.49, 13.938], [6.852, 8.954, 11.248], [5.245, 6.515, 13.073], [1.923, 4.918, 19.166], [9.724, 1.853, 12.578], [2.653, 2.726, 16.941], [7.118, 2.45, 12.894], [9.128, 6.933, 14.004], [8.61, 4.95, 15.658], [0.064, 5.837, 19.213], [9.626, 0.533, 19.986]]}, "run_times": ["melt and quench of 2 cells with the learned potential PET-MAD, 64 runs (163 atoms): 2,043 to 5,865 s each on 4 vCPUs (AMD EPYC, Intel Xeon).", "r²SCAN relaxation, 128 runs (163 atoms): 87 to 713 s each on 16 vCPUs (AMD EPYC, Intel Xeon).", "HSE06 single point, 4 runs (163 atoms): 634 to 851 s each on 16 vCPUs (AMD EPYC, Intel Xeon)."]}